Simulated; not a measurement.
{"formula": "Li2MnS3", "space_group": "C2/m", "property": "relaxed structure and formation energy", "method": {"name": "r²SCAN", "program": "dft", "known_error": "On compounds other than oxides and halides in our tests, it missed measured formation enthalpies by 0.06 eV per atom and volumes by 1.6% on average. Its competing phases and elements may have used any of our builds. Put on one zero, their energies agreed within 0.13 meV per atom in nine of ten, but about one magnetic run in fifty ended in another state."}, "notes": ["A learned potential took the relaxation's first steps, and DFT finished it. No distortion of lower symmetry was looked for, except any that an order of spins or orbitals brings, so the crystal may be unstable against one.", "The hull is built from a list of measured and predicted phases of these elements, in the same method. Most of those were relaxed by a learned potential and then loosely by DFT, which in a few left the potential's cell as it was.", "In our tests the cohesive energies of 22 transition metals missed by 0.4 eV per atom on average, and a compound carries its elements' errors in proportion.", "A label such as Li1 counts that element's sites, in the structure's order.", "The formation energy is relative to bcc Li, antiferromagnetic δ-Mn (lower in r²SCAN than its usual form) and orthorhombic S₈.", "Our list of phases has no other structure of this formula, so none was compared.", "r²SCAN can choose the wrong magnetic order, or give one to a crystal that really has none."], "caution": "Some of these results are doubtful; see the notes after them.", "structure": {"cell": {"a": 6.092, "b": 10.538, "c": 6.27, "beta": 109.09}, "sites": [["Li", "2a", 0, 0, 0], ["Li", "2d", 0, 0.5, 0.5], ["Li", "4g", 0, 0.3377, 0], ["Mn", "4h", 0, 0.1672, 0.5], ["S", "4i", 0.2129, 0, 0.7271], ["S", "8j", 0.2435, 0.1819, 0.277]], "relaxed_in": "r²SCAN", "before_relaxation": {"source": "a calculated one, made by putting other elements into a structure from the Materials Project or the Crystallography Open Database and relaxing it with the learned potential PET-OMat", "space_group": "C2/m", "cell": {"a": 6.108, "b": 10.575, "c": 6.244, "beta": 109.16}, "sites": [["Li", "2a", 0, 0, 0], ["Li", "2d", 0, 0.5, 0.5], ["Li", "4g", 0, 0.3373, 0], ["Mn", "4h", 0, 0.1671, 0.5], ["S", "4i", 0.2127, 0, 0.7267], ["S", "8j", 0.2431, 0.1821, 0.2769]]}}, "values": {"formation_energy_eV_per_atom": -1.148, "energy_above_hull_meV_per_atom": 7, "cohesive_energy_eV_per_atom": 3.69, "band_gap_eV": 0.82, "gap_is_direct": false, "least_direct_gap_eV": 1.12, "density_g_per_cm3": 2.88, "volume_Å3_per_atom": 15.85, "magnetic_order": "antiferromagnetic", "kind_of_order_is_decided_in_this_method": true, "net_moment_μB_per_formula_unit": 0.0, "dimensions_of_bonding": 3, "is_polar": false, "nearest_neighbours_Å": {"Mn–S": 2.34, "Li–S": 2.46}, "neighbours": {"Li1": "6 S (2 at 2.46 and 4 at 2.68 Å) [LiS₆ octahedron, angles 82 to 98°]", "Li2": "6 S (4 at 2.58 and 2 at 2.59 Å) [LiS₆ octahedron, angles 84 to 96°]", "Li3": "6 S (2 at 2.50, 2 at 2.64 and 2 at 2.70 Å) [LiS₆ octahedron, angles 81 to 99°]", "Mn": "6 S (2 at 2.34, 2 at 2.35 and 2 at 2.37 Å) [MnS₆ octahedron, angles 83 to 95°]", "S1": "2 Mn at 2.37 Å and 4 Li (1 at 2.46, 1 at 2.59 and 2 at 2.64 Å)", "S2": "2 Mn at 2.34 and 2.35 Å and 4 Li at 2.50 to 2.70 Å"}, "shortest_distances_of_other_pairs_Å": {"Li–Li": 3.42, "Li–Mn": 3.51, "Mn–Mn": 3.51}, "lowest_mixture_of_other_formulas": [{"formula": "LiMnS2", "space_group": "Pnnm", "share_of_atoms": 0.667, "formation_energy_eV_per_atom": -1.166, "structure_is_from": "our own calculations"}, {"formula": "Li2S", "space_group": "Fm-3m", "share_of_atoms": 0.25, "formation_energy_eV_per_atom": -1.511, "structure_is_from": "the Materials Project"}, {"formula": "S", "share_of_atoms": 0.083}], "energy_above_that_mixture_meV_per_atom": 7}, "notes_on_the_results": {"notes": ["Through their 6 S, Li1 and Li3 each share edges with 8 Li and 4 Mn, and corners with 2 Li (Li–S–Li 170°) and 4 Mn. Through its 6 S, Li2 shares edges with 6 Li and 6 Mn, and corners with 6 Li (Li–S–Li 170°). Through its 6 S, Mn shares edges with 9 Li and 3 Mn, and corners with 6 Li.", "The relaxed crystal is itself among the listed phases, one from our own calculations.", "The band gap is indirect, from the zone-boundary point k = (0, 1, 0) to the zone-boundary point k = (0.5, 0.5, 0). The least direct gap lies at the zone-boundary point k = (0, 1, 0). Here k is in the reciprocal axes of the conventional cell.", "Without a U, the gap in r²SCAN of a compound with moments on an open d shell can be several times too narrow."]}, "run_times": {"relaxation_and_ground_state": ["The learned potential PET-OMat, first guess at the structure, which DFT may not use (12 atoms): 12 s on 4 vCPUs (AMD EPYC).", "r²SCAN single point, 4 runs (12 atoms, spin-polarised): from 13 s (96 k-points, light settings) to 19 s (108 k-points, light settings) on 4 vCPUs (Intel Xeon), summing to 68 s.", "r²SCAN single point, 16 runs (spin-polarised): from 4 s (24 atoms, 48 k-points, light settings) to 37 s (48 atoms, 40 k-points, light settings) on 16 vCPUs, summing to 3.5 min.", "r²SCAN relaxation, 2 runs (12 atoms, 96 k-points, spin-polarised): 6 s (6 steps) and 8 s (5 steps) on 16 vCPUs (AMD EPYC).", "r²SCAN single point with band energies, 3 runs (12 atoms, 6×6×6 k-mesh, spin-polarised): from 10 s (bands at 47 k-points) to 24 s (bands at 50 k-points) on 16 vCPUs, summing to 48 s.", "Together these used 78 vCPU-minutes."]}}